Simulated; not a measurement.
{"formula": "Ti3Se3S", "space_group": "P6_3/m", "property": "orbital make-up of the electronic states", "method": {"name": "r²SCAN, with Löwdin's projections of the states", "program": "our DFT code", "known_error": "In our tests on 61 crystals, our DFT code and VASP agreed within 0.05 eV on a centre and 1 point on a share nine times in ten, but another choice of orbitals often changes a share by 10 to 60% of itself, and typically moves a centre by 0.1 eV, or by 0.3 for an early metal's d and 0.7 for a metal's p."}, "notes": ["Our DFT code projects the states on free atoms' orbitals, made orthogonal by Löwdin's method, and our own script averages over energy, so counts and shares are approximate.", "A shell's centre is the mean energy of the middle 80% of its filled states, over all its element's atoms, and its marks are the means around their 10% and 90% points. Its count includes its share of the bonds, so a formally empty shell has one too.", "Energies are from the Fermi level, and states are counted down to −17 eV. A shell may have gaps between its marks, so its centre is a mean and needn't be a level. Weight in a distant band can pull a mark far out, and the centre too.", "Densities of states are of both spins, and are converged to about 5%, except beside narrow peaks and in dips. Those at the Fermi level are averaged over about 0.1 eV, so beside a steep edge they take in its tail.", "The rest of the states lies in shells that aren't named, such as most elements' outer s, or in no orbital, as between the atoms. Most metals' empty p shells aren't projected on, so their neighbours' counts and shares take in part of that weight.", "These states are calculated without spin–orbit coupling, which would split Se 4p."], "values": {"filled_shells": {"Ti 3d": {"electrons_per_atom": 2.9, "centre_eV": -2.52, "lower_mark_eV": -7.3, "upper_mark_eV": -0.3}, "Se 4p": {"electrons_per_atom": 4.5, "centre_eV": -3.76, "lower_mark_eV": -5.6, "upper_mark_eV": -2.4}, "S 3p": {"electrons_per_atom": 4.6, "centre_eV": -5.35, "lower_mark_eV": -6.8, "upper_mark_eV": -3.1}}, "states_at_the_fermi_level_per_eV_per_atom": 0.29, "mean_states_per_eV_per_atom_in_ranges_from_the_fermi_level": {"−1.5 to 0 eV": 0.39, "−0.3 to 0 eV": 0.47, "0 to 0.3 eV": 0.33, "0 to 1.5 eV": 0.84}, "shares_at_the_fermi_level_percent": {"Ti 3d": 88, "Se 4p": 7, "S 3p": 1, "the rest": 4}, "states_at_the_fermi_level_per_eV_per_atom_of_its_element": {"Ti 3d": 0.58, "Se 4p": 0.045, "S 3p": 0.03}}, "structure": {"cell": {"a": 9.787, "c": 3.49}, "sites": [["Ti", "6h", 0.4954, 0.1389, 0.25], ["Se", "6h", 0.3499, 0.3036, 0.25], ["S", "2c", "1/3", "2/3", 0.25]], "relaxed_in": "r²SCAN", "starting_structure": "a calculated one, made by putting other elements into a structure from the Materials Project or the Crystallography Open Database and relaxing it with the learned potential PET-OMat"}, "ground_state": {"method": "r²SCAN", "program": "our DFT code", "energy_above_hull_meV_per_atom": 0, "magnetic_order": "none"}, "notes_on_the_results": {"notes": ["Within 1.5 eV of the Fermi level the density of states, per eV and atom and averaged over about 0.1 eV, is highest (1.51) at +1.25 eV. Within 1.5 eV of the Fermi level it is lowest (0.049) at the lower end of that range."]}, "run_times": {"this_property": ["Our DFT code, r²SCAN single point with density of states (14 atoms, 250 k-points, 1,216-point k-mesh for the density of states): 32 s on 16 vCPUs (AMD EPYC)."]}}